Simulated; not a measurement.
{"formula": "Ca2Bi2O7", "space_group": "Imma", "property": "barrier to an ion's migration", "of": {"ion": "Ca", "charge": 2, "mechanism": "vacancy", "path": "the easiest"}, "method": {"name": "r²SCAN in a supercell, on paths from nudged elastic bands in the learned potential PET-MAD", "program": "The DFT code, with UPET 0.3.1 and ASE 3.30 for the paths", "known_error": "For doubly charged ions in crystals without moments we have compared only four barriers with measurements, which plain r²SCAN missed by 0.1 to 0.3 eV, three of them too low."}, "notes": ["The barrier is the least energy, above the lowest form of one isolated vacancy, at which the hops that were found join into an endless path. The energy to make the vacancy, its binding to other defects, and zero-point motion are left out.", "The supercell has 88 atoms and repeats every 10.8 Å, with the crystal's lattice held. The vacancy is made by removing Ca²⁺, against a uniform background charge, so no polaron goes with it.", "The potential's own figures and the size corrections come from structures that the learned potential PET-MAD relaxed and DFT didn't. The potential was trained on r²SCAN, and has no notion of charge.", "Each energy has its own size correction, for the strain between the defect and its periodic copies, which the potential finds in a cell of 176 atoms. By a sum over point charges, the charge's interaction with its copies makes the barrier too high by about 0.6 eV divided by the static permittivity, which wasn't calculated.", "An element's sites are numbered in the order in which the structure lists them.", "The search follows a limited number of forms and hops, and can miss a lower path.", "Fixed settings of the search for hops, unless a run says otherwise: BFGS relaxes the defect's forms to 0.015 eV/Å or for 150 steps, whichever comes first. Each hop is first relaxed halfway along, in up to 5 of the roomiest ways past the atoms in between. Only hops that may bear on a barrier, and a few more, get a band, by one of those ways. Another way gets one only if its middle lies below that band's top, so a lower way can be missed. A band starts with 5 to 9 images between its ends, and has springs of 1 eV/Å² and the improved tangent. FIRE moves it to 0.3 eV/Å or for 25 steps, and then, with its top image climbing and looser limits for the others, to 0.04 eV/Å or for 80 steps. A band that passes a resting place is split there. A top image that hasn't settled is then moved on its own, by BFGS. A hop is given up if its ends relax to other places, if over 0.12 eV/Å is left on its top image, or if an atom jumps over 2.2 Å between images. In a larger cell BFGS relaxes each form and saddle to 0.01 eV/Å or for 110 steps, with a saddle kept from moving along its unstable mode, or along its band if none is found. It counts as lost there if its fastest atom's distance to one of its 4 nearest neighbours changes by over 0.3 Å. Any band still running 120 minutes into the search is stopped, and so is any relaxation at 180 minutes.", "Fixed settings of the denser bands in PET-MAD: up to 12 hops that still have no saddle, and may decide the easiest path or the barrier that was asked for, get such bands from two starts, and keep the lower. Those have 7 to 35 images between their ends, whatever number the run has set, and springs of 5 eV/Å². FIRE moves them whole for up to 250 steps, and only then do their top images climb, by BFGS. They are given up 220 minutes into the search, and in this potential the search's other two limits on time are 180 minutes longer than usual.", "Fixed settings of DFT's correction of a hop: it takes up to 10 quasi-Newton steps, which start from the potential's force constants and move no atom over 0.2 Å. They end once the next is predicted to change the energy by under 0.02 eV, or 0.06 after the last that is allowed, and that change is added. A saddle whose first forces reach 0.15 eV/Å (rms) is also tested by a step off it, if any step is left.", "The values leave out spin–orbit coupling."], "caution": "Some of these results are doubtful; see the notes after them.", "structure": {"cell": {"a": 7.655, "b": 10.629, "c": 7.642}, "sites": [["Ca", "4a", 0, 0, 0], ["Ca", "4c", 0.25, 0.25, 0.25], ["Bi", "4b", 0, 0, 0.5], ["Bi", "4d", 0.25, 0.25, 0.75], ["O", "4e", 0, 0.25, 0.8531], ["O", "8h", 0, 0.0971, 0.2641], ["O", "16j", 0.2177, 0.1182, 0.5525]], "relaxed_in": "r²SCAN", "starting_structure": "a guess, made by putting other elements into another crystal's structure, and relaxing or resizing it with learned potentials"}, "values": {"barrier_eV": 1.41, "path_crosses_the_crystal": "in all three directions", "hops_calculated_in_DFT": [{"between": "Ca2 and Ca1", "length_Å": 3.79, "direction": "along ⟨111⟩", "saddle_above_the_lowest_form_eV": 1.41}, {"between": "Ca2 and Ca2", "length_Å": 3.83, "direction": "along a", "saddle_above_the_lowest_form_eV": 1.55}], "neighbours_of_the_moving_ion": {"at_the_limiting_saddle": "4 O at 2.17 to 2.53 Å, 1 more O at 2.58 Å and 3 Bi at 3.14 to 3.62 Å", "nearest_other_atom_there": "O at 3.46 Å", "nearest_O_there_had_they_not_moved": "1.52 to 2.76 Å", "nearest_O_when_it_is_on_its_lattice_site": "6 at 2.27 to 2.53 Å"}, "size_correction_in_the_barrier_eV": -0.03, "by_the_learned_potential_alone": {"barrier_eV": 1.49, "energies_along_the_limiting_hop_without_size_correction_eV": [0.0, 0.21, 0.74, 1.31, 1.52, 1.38, 0.95, 0.5, 0.27], "limiting_hop_bows_by_Å": 0.4}}, "ground_state": {"method": "r²SCAN", "program": "dft", "energy_above_hull_meV_per_atom": 0, "magnetic_order": "none"}, "notes_on_the_results": {"notes": ["In PET-MAD the perfect supercell is slightly unstable: relaxed from small random shifts, its atoms end up to 0.29 Å from their sites, and its energy falls by 1.5 meV per atom, or 0.13 eV in all. The hops are those of the distorted supercell, with one of each kind standing for the rest.", "As the potential relaxes it, without DFT, the vacancy is lowest at Ca2. It is 0.33 eV higher at Ca1.", "On the potential's vacancy and saddle, r²SCAN found forces of 0.08 eV/Å (rms). Relaxing them in r²SCAN moved atoms by up to 0.15 Å. That took 1 step for the vacancy and 1 step for the saddle.", "Of 4 candidate hops, the potential has a finished band for 2. Those with no finished band include one from Ca1 to Ca1, of 5.41 Å along ⟨101⟩, whose roughly relaxed middle lies at 3.72 eV.", "In the supercell the potential has 1.52 eV for the saddle that limits its own easiest path, and on the same structures, with no atom moved, a second potential, PET-OMat, has 1.31 eV.", "The remaining notes are on the crystal's structure and ground state.", "At its size, the gap in r²SCAN is typically 20 to 40% too narrow, by our tests, and can be under half the real one."]}, "run_times": {"this_property": ["The learned potential PET-MAD, relaxations and nudged elastic bands for a vacancy's hops, then single points of the smaller cell in PET-OMat (87 atoms, at least 2 paths, minima and saddles relaxed again with 175 atoms): 3.9 min on 16 vCPUs (AMD EPYC).", "The learned potential PET-MAD, finite-difference Hessian to precondition DFT's steps, 3 runs (87 atoms): 82 s to 2.1 min each on 4 vCPUs (AMD EPYC), summing to 5.6 min.", "r²SCAN single point, 6 runs (87 atoms, 1 k-point, charged cell): 30 to 35 s each on 4 vCPUs (AMD EPYC), summing to 3.2 min.", "Together these used 97 vCPU-minutes."]}}